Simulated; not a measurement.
{"material": "amorphous Pr₀.₉Sc₀.₁O₁.₅ on GaN", "family": "amorphous insulators on GaN and silicon carbide", "design": {"channel": "GaN", "host": "Pr", "guest": "Sc", "share": 0.1, "nitrogen": 0}, "what": "band alignment of amorphous Pr₀.₉Sc₀.₁O₁.₅ on GaN(0001)", "method": "The line-up is the mean of 10 stacks in r²SCAN, and the insulator's edges are the median of 6 vibrating cells in dielectric-dependent PBE0. All were quenched with the learned potential PET-MAD. The channel's edges are HSE06's, with spin–orbit coupling. The code is our DFT code, but for the channel's lattice and spin–orbit shift and the permittivity, which are VASP's. The interfaces are abrupt, with no interlayer. A stack has a gap if r²SCAN gives it over 0.3 eV at its one k-point. The others are averaged in, and the barriers are unsound if they are the majority. The optical permittivity is from r²SCAN in VASP.", "check_against_measurements": {"summary": "Barriers for holes were compared with 18 photoemission values from three groups, mostly of simple oxides on GaN. A change of insulator within one group's values was 0.63 eV off, against 1.03 eV for predicting no change, but among the metal oxides alone it was hardly better than predicting no change. Barriers for electrons failed the same check (1.6 eV off, no better than no change), and oxynitrides, the interface's own dipole and the other properties are unchecked.", "properties": {"barrier for holes": {"bar": "missed, with an error in a change of 0.63 eV, where 0.5 was allowed and predicting no change gives 1.03", "least_change_taken_as_resolved": "0.65 eV"}}, "failed": {"barrier for electrons": "an error in a change of 1.63 eV, against a bar of 0.50 and 1.60 for predicting no change"}}, "known_limit": "Against 12 measured cases on GaN and SiC, ten of this method's conduction edges were within about 0.8 eV, as often high as low. MgO's was about 3 eV too low, and that of an oxide of Al and Ti 1.5 eV too high. So a change in the barrier for electrons between insulators was no better than predicting none. Where our DFT code holds a lanthanide's 4f shell in the core, it uses pslibrary's PAW files with an added f projector. That projector was set by agreement with VASP, so a repeat in VASP isn't wholly independent.", "caveats": ["The learned potential treated Pr as La. DFT has Pr with its 4f shell in the core, so the edges leave out any 4f levels.", "By our own rule, a cell is partly crystallised if its cations' strongest Bragg peak is over half a perfect crystal's. Glassy ones have 0.15 to 0.4 of it, and some lie between.", "The hybrid's gaps of these glasses can miss those of real films by about 2 eV either way. Silica's is 9.9 eV against a measured 8.9 (Afanas'ev and Stesmans, 2000), and MgO's barriers on GaN are 2.3 eV for holes and 0.1 for electrons, against a measured 1.2 and 2.8 (Supardan and colleagues, 2019)."], "percent_of_stacks_with_a_gap": 100.0, "channel_gap_ev": 3.154, "values": {"electron_barrier_ev": 1.45, "hole_barrier_ev": 0.355, "insulator_gap_ev": 4.959, "density_g_cm3": 5.99, "optical_permittivity": 4.099}, "standard_errors_of_sampling": {"electron_barrier_ev": 0.124, "hole_barrier_ev": 0.116, "insulator_gap_ev": 0.072, "density_g_cm3": 0.06, "optical_permittivity": 0.039}, "partly_crystallised_but_counted_with_the_rest": {"stacks": "0 of 10", "cells_of_the_glass": "2 of 6"}, "definitions": "The barrier for holes is the channel's valence edge less the insulator's, and that for electrons is the insulator's conduction edge less the channel's. By our own rule, the glass's valence edge passes over one filled level for every 20 anions, which in oxides usually puts it 0.2 to 0.7 eV under the highest, and with nitrogen can put it further. Its conduction edge passes over up to as many empty levels that are spread over fewer than ten atoms.", "run_times": ["r²SCAN and HSE06 on the channel's crystal in our DFT code (4 atoms): 11 s on 16 vCPUs (Intel Xeon).", "melt, quench and vibrations of the glass with PET-MAD, 6 runs (95 atoms): 1,530 to 3,794 s each on 4 vCPUs (AMD EPYC).", "r²SCAN relaxation of the glass in our DFT code, 6 runs (95 atoms): 206 to 412 s each on 16 vCPUs (AMD EPYC).", "levels of the glass in our DFT code, once with HSE06 and twice with dielectric-dependent PBE0, 6 runs (95 atoms): 290 to 715 s each on 16 vCPUs (AMD EPYC, Intel Xeon).", "melt and quench of the insulator on the channel with PET-MAD, 10 runs (277 atoms): 721 to 3,593 s each on 16 vCPUs (AMD EPYC, Intel Xeon).", "r²SCAN relaxation of the stack in our DFT code, 10 runs (367 atoms): 725 to 1,431 s each on 16 vCPUs (Intel Xeon)."]}